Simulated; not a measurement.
{"formula": "Ba3ZrRuO7", "space_group": "I4mm", "property": "surface energy and work function", "of": {"face": "(1 0 3)", "terminations": ["half a plane of O, with Ba at 0.53 Å beneath it as cut", "half a plane of O, with ZrO at 0.27 Å beneath it as cut"]}, "method": {"name": "r²SCAN on a slab", "program": "dft", "known_error": "In our r²SCAN tests on four faces of Fe and Ni, work functions were 0.25 to 1.0 eV too low, and Fe's mean surface energy matched measurement; other magnets' are untested."}, "notes": ["The slab was started in the crystal's magnetic order, and no other was tried at the face.", "The surface stress is rough: in our test on one face of a metal, it went from 0.8 to 1.9 N/m with the mesh and the thickness.", "The moments are sizes, for each element's outermost atoms, however deep those lie. Each is within a sphere whose radius is about 0.4 of its atom's shortest bond, so a change in that bond at the face changes the value by that alone.", "The cut leaves half of one plane on each side, and a face that ends in a whole plane can have very different values.", "The cut breaks 25.4 Ba–O (2.66 to 2.99 Å), 3.9 Zr–O (2.06 to 2.15 Å) and 2.0 Ru–O (2.06 Å) bonds per nm², for the two new faces together.", "The slab's two sides differ, so its energy and stress are their means, and any pair of numbers is in the order of the terminations.", "The slab is bare and stoichiometric. A learned potential (PET-OMat) chose its cut and starting positions, from which r²SCAN relaxed it, with its middle held. A reconstruction may have been missed, and no other thickness was tried.", "The remaining notes are on the crystal's structure and ground state.", "Without a U, r²SCAN can turn an insulating oxide or halide with moments into a metal.", "r²SCAN can give a metal moments that are too large, or that the real one lacks, and can choose the wrong order."], "caution": "The crystal's structure or ground state is in some doubt; see the notes after the results.", "structure": {"cell": {"a": 4.124, "c": 21.536}, "sites": [["Ba", "2a", 0, 0, 0], ["Ba", "2a", 0, 0, 0.1763], ["Ba", "2a", 0, 0, 0.369], ["Zr", "2a", 0, 0, 0.7773], ["Ru", "2a", 0, 0, 0.5845], ["O", "2a", 0, 0, 0.4925], ["O", "2a", 0, 0, 0.6775], ["O", "2a", 0, 0, 0.8748], ["O", "4b", 0, 0.5, 0.0853], ["O", "4b", 0, 0.5, 0.2765]], "relaxed_in": "r²SCAN", "starting_structure": "a calculated one, made by putting other elements into a structure from the Materials Project or the Crystallography Open Database and relaxing it with the learned potential PET-OMat", "slab": {"atoms": 96, "thickness_A": 14.3, "surface_cell": {"a": 8.25, "b": 12.59, "gamma": 80.6}}}, "values": {"mean_surface_energy_J_per_m2": 1.25, "work_function_eV": [2.59, 3.03], "mean_tensile_surface_stress_averaged_over_directions_N_per_m": 0.3, "outer_atoms_move_out_from_slab_middle_A": [{"O": -0.22}, {"O": -0.25}], "moment_within_spheres_of_topmost_atoms_μB": [{"Ru": 1.31}, {"Ru": 1.31}], "their_moment_within_spheres_in_the_crystal_μB": [{"Ru": 1.11}, {"Ru": 1.11}]}, "ground_state": {"method": "r²SCAN", "program": "dft", "energy_above_hull_meV_per_atom": 22, "magnetic_order": "antiferromagnetic", "kind_of_order_is_decided_in_this_method": false}, "notes_on_the_results": {"notes": ["Another cut of this face gives 1.28 J/m², as the mean of its two sides.", "The remaining notes are on the crystal's structure and ground state.", "The magnetic order is undecided, since the lowest states are too close to rank with confidence.", "In its magnetic order, a distortion shifts atoms by up to 0.01 Å, which is averaged out in the structure that is given.", "The ground state leaves out spin–orbit coupling, which is strong on Ru, and can change or remove the moments, and with them the order and any gap."]}, "run_times": {"this_property": ["The learned potential PET-OMat, first guess at the structure, which DFT may not use (24 atoms): 12 s on 4 vCPUs (AMD EPYC).", "The learned potential PET-OMat, screening and relaxations of candidate slabs, 4 runs: from 79 s (at most 96 atoms, 1 face) to 5.1 min (at most 96 atoms, 8 faces) on 16 vCPUs, summing to 12 min.", "r²SCAN relaxation in a fixed cell, 6 runs (spin-polarised, cell with vacuum): from 63 s (24 atoms, 45 k-points, 5 steps) to 42 min (96 atoms, 20 k-points, 10 steps) on 16 vCPUs (Intel Xeon), summing to 1.9 h.", "r²SCAN single point, 11 runs (spin-polarised): from 2.8 min (24 atoms, 98 k-points, cell with vacuum) to 52 min (96 atoms, 35 k-points, cell with vacuum) on 16 vCPUs (Intel Xeon), summing to 2.3 h.", "Together these used 71 vCPU-hours.", "These runs were for 6 cuts of its faces together."]}}